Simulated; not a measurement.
{"formula": "RbReO4", "space_group": "I4_1/a", "property": "lattice thermal conductivity", "of": {"temperature_K": 300}, "method": {"name": "the phonons' Boltzmann equation with three-phonon, four-phonon and isotope scattering, and wave-like tunnelling between branches, on forces from r²SCAN", "program": "The DFT code, phono3py 4.13 and FourPhonon 1.3, with our own scripts for the force constants", "known_error": "In our tests near 300 K, some in PBEsol, crystals that were too anharmonic for this method or had imaginary modes came out at 0.3 to 4 times the measured value."}, "notes": ["The crystal is taken as perfectly ordered, and any mixing of its elements on one kind of site, as in a solid solution, would usually lower the conductivity, and greatly if their masses differ widely.", "Wavevectors q are in the reciprocal axes of the conventional cell.", "The values leave out spin–orbit coupling.", "The remaining notes are on the crystal's structure and ground state.", "The gap in r²SCAN is typically 20 to 30% too narrow, by our tests."], "caution": "Some of these results are doubtful; see the notes after them.", "structure": {"origin_choice": 2, "cell": {"a": 5.89, "c": 12.98}, "sites": [["Rb", "4a", 0, 0.25, 0.125], ["Re", "4b", 0, 0.25, 0.625], ["O", "16f", 0.1181, 0.0399, 0.7012]], "relaxed_in": "r²SCAN", "starting_structure": "a calculated one from the Materials Project"}, "values": {"conductivity_W_per_m_K": null}, "ground_state": {"method": "r²SCAN", "program": "dft", "energy_above_hull_meV_per_atom": 0, "magnetic_order": "none"}, "notes_on_the_results": {"notes": ["The conductivity isn't settled, since the calculation gives its phonons a mean width of 10.1% of their frequencies, which is too wide for the method, whose limit is 8%. That width may be the method's error, since the crystal has stiff bonds, with phonons up to 998 cm⁻¹, and where such bonds swing, as in a molecular ion, this method can overstate four-phonon scattering. Without four-phonon scattering, whose calculated rates are unsure once they are so high, the mean width would be 3.7%. The fitted force constants give no imaginary phonon.", "The solution itself came to 0.68 W/(m K), as a mean over directions. That and the figures below may be far off, and count as no values. In our tests, crystals that were too anharmonic mostly came out at 0.4 to 0.9 times their measured conductivities, but CuI at 4 times. The force constants were fitted to the forces in 118 randomly displaced supercells, with Born charges found by perturbation theory with r²SCAN.", "By direction, the solution came to 0.70 W/(m K) in the plane of a and b, and 0.64 along c.", "The heat capacity is 1.69 MJ/(m³ K). In displacements as large as classical thermal motion's, the cubic forces are 15% of the harmonic ones. The strongest bonds set that figure, which says little of a loosely held atom. Over all the modes, most of which carry little heat, the phonons' widths are on average 10.1% of their frequencies, and would be 3.7% without four-phonon scattering. Four-phonon collisions make 28% of the scattering of those that carry the heat.", "Half of the heat is carried by phonons below 26 cm⁻¹, and nine tenths below 70, in a spectrum that reaches 998 and whose widest gap runs from 360 to 911. Half is carried by free paths of over 7.8 nm, in modes that hold 1.0% of the heat capacity. Half is carried by phonons that are faster than 1.4 km/s, and half by those that live longer than 5.1 ps. These medians follow whichever modes still carry the heat, so more scattering can raise them.", "By frequency, in steps of 20 cm⁻¹ from zero, the shares of the heat are 33, 44, 12, 2, 2, 1 and 1%, with 5% above 140. By branch, counted from the lowest at each wavevector, the first 6 carry 33, 25, 25, 4, 2 and 1%, and the other 30 together 11%.", "These are the 8 modes with the largest shares of the heat on this mesh of 810 wavevectors, each with its number of equivalent wavevectors, its frequency, speed and lifetime, and their joint share: branch 3 at q = (1/9, 0, 0), ×4, 17 cm⁻¹, 2.7 km/s, 20 ps, 5.5%; branch 3 at q = (1/9, 0, 1/5), ×8, 22 cm⁻¹, 2.5 km/s, 9.7 ps, 3.9%; branch 1 at q = (1/9, 1/9, 0), ×4, 10 cm⁻¹, 1.5 km/s, 44 ps, 3.2%; branch 2 at q = (1/9, 0, 0), ×4, 10 cm⁻¹, 2.0 km/s, 17 ps, 2.6%; branch 1 at q = (1/9, 0, 0), ×4, 10 cm⁻¹, 1.6 km/s, 25 ps, 2.5%; branch 1 at q = (1/9, 0, 1/5), ×8, 10 cm⁻¹, 1.3 km/s, 24 ps, 2.4%; branch 1 at q = (1/9, 1/9, 1/5), ×8, 13 cm⁻¹, 1.4 km/s, 21 ps, 2.4%; branch 3 at q = (1/9, 1/9, 1/5), ×8, 28 cm⁻¹, 2.5 km/s, 6.7 ps, 2.3%. The modes nearest Γ also stand for the longer waves that the mesh misses, so their shares, and those of the lowest frequencies, depend on the mesh. The four-phonon rates are sampled at random, so the lifetime and share of a mode that is scattered mostly that way can be far off.", "It would be 55% higher without four-phonon scattering, the same with one isotope of each element, and the same by relaxation times, which treat every collision as resisting the flow. Tunnelling between modes gives 31% of it, or 0.21 W/(m K), which is left out of the shares of the heat above. Our own correction for the longest sound waves, which phono3py's mesh samples poorly, gives 9% of the conductivity. In grains of 100 nm, whose walls scatter every phonon, it is 0.61 W/(m K), or 90% as much. That includes 0.21 W/(m K) of tunnelling, which was calculated again with the walls' scattering added to the modes' widths. Of the heat in those grains, tunnelling aside, half is carried below 29 cm⁻¹ and nine tenths below 81, and the lowest three branches carry 80%. With tunnelling, the conductivity within such a grain is 0.63 W/(m K) along a, 0.63 along b and 0.59 along c. Tunnelling isn't calculated again for the mean values without four-phonon scattering and with one isotope of each element, but is held at 0.21 W/(m K).", "By the fitted force constants, the lowest optical mode at Γ is 45 cm⁻¹, moving the atoms mostly along c, with 66% of its kinetic energy on Re, 18% on O and 16% on Rb; and the lowest mode of the waves that double the cell, at the zone-boundary point q = (0, 0, 1), is 30 cm⁻¹, moving the atoms mostly perpendicular to c, with 53% of its kinetic energy on Re, 25% on O and 21% on Rb. Under 40 cm⁻¹ the fit can be off by tens of cm⁻¹, and can hide a weak instability. A mode can be low because its atoms are heavy, so these shares needn't show which atom is held most loosely.", "At 300 K its phonons are strongly damped. Heat then also shifts their frequencies, which is left out, and can change the value by a third or more. The widths and the four-phonon share may be too high, and the conductivity too low, since the crystal has stiff bonds, with phonons up to 998 cm⁻¹, and where such bonds swing, as in a molecular ion, this method can overstate four-phonon scattering.", "A separate calculation of its harmonic spectrum, by frozen waves, found no imaginary mode at its own wavevectors."]}, "run_times": {"this_property": ["Drawing of randomly displaced supercells: 2 s on 4 vCPUs (AMD EPYC).", "r²SCAN single point, 84 runs: from 7 s (60 atoms, 4 k-points) to 16 s (60 atoms, 9 k-points) on 16 vCPUs (AMD EPYC), summing to 13 min.", "r²SCAN single point, 38 runs: from 9 s (36 atoms, 4 k-points) to 27 s (48 atoms, 6 k-points) on 4 vCPUs (AMD EPYC), summing to 11 min.", "r²SCAN DFPT permittivity and Born charges with their ground state (12 atoms, 4×4×4 k-mesh, further k-points of its own for the field's response): 8 s on 16 vCPUs (AMD EPYC).", "phono3py and FourPhonon, phonon Boltzmann transport with three-phonon scattering and randomly sampled four-phonon processes, after a fit of force constants to given forces (12 atoms, 810 three-phonon q-points): 3.4 min on 16 vCPUs (Intel Xeon).", "Together these used 5.3 vCPU-hours."]}}